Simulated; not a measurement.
{"formula": "Sc3Ag4Al4", "space_group": "Immm", "property": "Bader charges", "method": {"name": "r²SCAN, with Bader's analysis of the density", "program": "our DFT code", "known_error": "In our tests on over 100 crystals, our DFT code's and VASP's mean charges of an element differed by 0.01 e in the median, and by about 0.3 e at most, in perchlorates, where our DFT code's match a calculation with all the electrons."}, "notes": ["Sites are numbered by element in the order of the structure's list, and are given only where an element's atoms differ by 0.05 e or more.", "A Bader charge is not an oxidation state: in a salt it's usually smaller, and in an alloy it also counts how the atoms share the space.", "Our own script averages the atoms' charges, and gives any maximum of the density on a bond between two like atoms of a non-metal or metalloid to those atoms.", "Electrons between the atoms, as in an electride, count as an atom's unless the density has a maximum there."], "structure": {"cell": {"a": 3.201, "b": 4.528, "c": 27.87}, "sites": [["Sc", "2a", 0, 0, 0], ["Sc", "4j", 0.5, 0, 0.3595], ["Ag", "4i", 0, 0, 0.2658], ["Ag", "4j", 0.5, 0, 0.0923], ["Al", "4i", 0, 0, 0.4533], ["Al", "4j", 0.5, 0, 0.1849]], "relaxed_in": "r²SCAN", "starting_structure": "a calculated one from the Alexandria database"}, "values": {"mean_charges_e": {"Sc": 1.49, "Ag": -1.38, "Al": 0.26}, "charges_of_unlike_sites_e": {"Ag1": -0.96, "Ag2": -1.79, "Al1": -0.02, "Al2": 0.54}, "mean_basin_volumes_Å3": {"Sc": 12.1, "Ag": 24.6, "Al": 16.8}}, "ground_state": {"method": "r²SCAN", "program": "our DFT code", "energy_above_hull_meV_per_atom": 36, "magnetic_order": "none"}, "run_times": {"this_property": ["Our DFT code, r²SCAN single point with Bader charges (11 atoms, 480 k-points): 37 s on 4 vCPUs (AMD EPYC)."]}}